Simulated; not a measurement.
{"formula": "MnGaGe", "space_group": "P4/nmm", "property": "altermagnetism and spin splitting", "method": {"name": "r²SCAN", "program": "dft", "known_error": "Its classing of a given order agreed with a second analysis for all 137 antiferromagnets in our tests, so it is as sure as the calculated order and structure."}, "notes": ["In the calculated order, spins are opposed in all of the Mn–Mn pairs at 2.87 Å and in none at 4.05 Å. The real crystal's pattern can be another.", "The remaining notes are on the crystal's structure and ground state.", "r²SCAN can give a metal moments that are too large, or that the real one lacks, and can choose the wrong order.", "r²SCAN's large moments on Mn made several metals' volumes over 5% too large in our tests."], "values": {"is_altermagnet": false, "largest_spin_moment_within_a_sphere_μB": 3.42}, "measured": ["Measured: ordered moment 1.66 μB (Cu2Sb type, for Mn, M(I) site)."], "structure": {"origin_choice": 2, "cell": {"a": 4.055, "c": 5.904}, "sites": [["Mn", "2a", 0.75, 0.25, 0], ["Ga", "2c", 0.25, 0.25, 0.2995], ["Ge", "2c", 0.25, 0.25, 0.7227]], "relaxed_in": "r²SCAN", "starting_structure": "a calculated one from the Materials Project"}, "ground_state": {"method": "r²SCAN", "program": "dft", "energy_above_hull_meV_per_atom": 41, "magnetic_order": "antiferromagnetic"}, "notes_on_the_results": {"notes": ["It isn't an altermagnet, since an inversion takes one spin's atoms to the other's, which makes the two spins' bands the same at every k-point. None of the orders that were searched is one."]}}